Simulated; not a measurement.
{"formula": "Mn3O2F4", "space_group": "P4_2/mnm", "property": "refractive index and optical absorption", "method": {"name": "r²SCAN+U by independent particles, moved to HSE06's gap, without excitons, local fields, phonons or spin–orbit coupling", "program": "dft", "known_error": "We have no test on magnets, and in our tests on 54 other crystals with direct gaps over 1.2 eV, it missed the refractive index measured below the gap by 3% on average."}, "notes": ["In a magnet one shift for all transitions is crude, and those within an ion's own shell, which colour many such crystals, are missing. Its magnetic order, with its orbitals, has less symmetry than the given structure, and so adds to any difference between polarisations. Domains, or warmth, would average that part out.", "The onsets share the error of HSE06's gap. In our tests on 44 magnetic insulators of 3d metals, HSE06 missed the measured gap, mostly an edge of absorption, by 0.7 eV on average, and was usually too wide.", "The remaining notes are on the crystal's structure and ground state.", "In our tests on five chlorides and bromides, the gap in r²SCAN with a U was up to 1.5 eV too narrow. We have tested no fluoride, whose gap may be several eV too narrow.", "r²SCAN+U can choose the wrong magnetic order, or give one to a crystal that really has none."], "caution": "Some of these results are doubtful; see the notes after them.", "structure": {"cell": {"a": 4.809, "c": 9.223}, "sites": [["Mn", "2a", 0, 0, 0], ["Mn", "4e", 0, 0, 0.3504], ["O", "4f", 0.3162, 0.3162, 0], ["F", "8j", 0.3139, 0.3139, 0.3127]], "relaxed_in": "r²SCAN+U (U = 1.7 eV on Mn)", "starting_structure": "a calculated one from the Materials Project"}, "values": {"refractive_index_at_long_wavelengths": 1.84, "electronic_permittivity": 3.4, "refractive_index_at_589_nm": 1.93, "refractive_index_at_589_nm_by_polarisation": {"across c": 1.87, "along c": 2.04}, "birefringence_at_long_wavelengths": 0.169, "birefringence_at_589_nm": 0.207, "abbe_number": 10, "onset_of_direct_absorption_at_1_per_μm_eV": 3.13, "onset_above_band_gap_eV": 0.0, "onset_of_direct_absorption_at_10_per_μm_eV": 3.26, "direct_absorption_at_589_nm_per_μm": 0, "efficiency_of_an_ideal_solar_cell_0.5_μm_thick_by_direct_absorption_percent": 2.8}, "ground_state": {"method": "r²SCAN+U", "program": "dft", "energy_above_hull_meV_per_atom": 30, "magnetic_order": "antiferromagnetic"}, "notes_on_the_results": {"notes": ["Every transition is moved up by 1.34 eV, which makes the least direct gap 3.13 eV, as in HSE06. That is also its band gap.", "The transition across r²SCAN+U's least direct gap is weak: its Kane energy 2|p|²/m is 0.22 eV, as a mean over polarisations (0.18 across c and 0.30 along c). That is summed over the 2 transitions within about 0.03 eV of the lowest. No transition at that point up to 3.0 eV higher has a mean Kane energy of 1 eV.", "Some polarisation reaches 1 per μm at 3.13 eV, and at 3.36 eV all of them do, a spread of 0.23 eV.", "Up to 10 eV, the mean ε₂, smoothed, has peaks of 3.9 at 3.4 eV, 2.2 at 4.3 eV, 0.94 at 5.1 eV and 4.6 at 6.9 eV.", "Sunlight (AM1.5G) offers 1.2 mA/cm² above the band gap of 3.13 eV, of which a film 500 nm thick on a mirror, with no reflection at its front, absorbs 1.1. With only the radiative loss of a perfect absorber with that gap, a film's efficiency would be 2.8%.", "The order of its spins splits polarisations that the given structure makes alike, so the spread of the onsets is unsure, and the birefringence may owe something to that order.", "The remaining notes are on the crystal's structure and ground state.", "In its magnetic order, a distortion shifts atoms by up to 0.02 Å, which is averaged out in the structure that is given."]}, "run_times": {"this_property": ["HSE06 single point with band energies (36 atoms, 30 k-points, bands at 9 k-points, spin-polarised): 2.3 min on 32 vCPUs (AMD EPYC).", "r²SCAN+U single point with independent-particle optics, 2 runs (36 atoms, 128 k-points, spin-polarised): 64 s (1 k-point for the optics, 109 empty bands) and 83 min (157 empty bands) on 16 vCPUs (AMD EPYC).", "Together these used 24 vCPU-hours."]}}